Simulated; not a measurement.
{"formula": "LaCuOSe", "space_group": "P4/nmm", "property": "point defect", "of": {"defect": "Se vacancy"}, "method": {"name": "DD-RSH-CAM supercell at one k-point, with the atoms held where r²SCAN left them after a search in PBEsol, and corrected for its size", "program": "VASP 6.6.1, with our DFT code for the band gap and the permittivities, and pydefect 0.10.1 for the correction", "known_error": "Seven anion vacancies' levels were 0.2 eV from measured ones on average."}, "notes": ["Charges from +2 to −2 were calculated, in a supercell of 64 atoms whose images lie 11.5 Å apart. There, at one mean-value k-point, away from Γ, VASP relaxed twelve defect structures with PBEsol, and then, with r²SCAN, the best at each charge that the defect held. A relaxation stops, often at its first step in the second functional, once it is predicted to gain under 4 meV more in the first or 8 meV in the second, and that gain is counted. One that runs out of steps may have up to 50 meV left. The size correction (after Kumagai and Oba) uses a static permittivity of 17 to 21 by axis.", "Only the nearest neighbours are listed, so longer bonds may be left out.", "The remaining notes are on the crystal's structure and ground state.", "r²SCAN puts Cu's and Ag's filled d levels too high, so such a compound's gap is typically 0.6 to 1.1 eV too narrow, and can close."], "caution": "Some of these results are doubtful; see the notes after them.", "structure": {"origin_choice": 2, "cell": {"a": 4.057, "c": 8.815}, "sites": [["La", "2c", 0.25, 0.25, 0.3596], ["Cu", "2a", 0.75, 0.25, 0], ["O", "2b", 0.75, 0.25, 0.5], ["Se", "2c", 0.25, 0.25, 0.8331]], "relaxed_in": "r²SCAN", "starting_structure": "a measured one from the Crystallography Open Database"}, "values": {"host_band_gap_eV": 3.29, "stable_charges": [2, 0, -1, -2], "further_charges_may_be_stable": true, "transition_levels": [{"charges": "+2/0", "above_valence_band_eV": 0.93, "below_conduction_band_eV": 2.36}, {"charges": "0/-1", "above_valence_band_eV": 2.7, "below_conduction_band_eV": 0.6}, {"charges": "-1/-2", "above_valence_band_eV": 2.81, "below_conduction_band_eV": 0.49}]}, "ground_state": {"method": "r²SCAN", "program": "our DFT code", "energy_above_hull_meV_per_atom": 0, "magnetic_order": "none"}, "notes_on_the_results": {"notes": ["VASP then ran DD-RSH-CAM on five of the defect's structures and on the perfect cell, with the atoms held. Those are the states that were stable in r²SCAN or might become so, and the hybrid hasn't tested any other charge. The valence-band top is the perfect cell's highest level, moved by r²SCAN's step from its k-point to the true top, and the gap of 3.3 eV is DD-RSH-CAM's by our DFT code. DD-RSH-CAM's share of exact exchange falls from 100% at short range to 14% at long range, which is the inverse of the crystal's electronic permittivity, and is half way between at 0.4 Å. In our tests DD-RSH-CAM gives Cu₂O its measured gap, but makes those of CuCl, CuBr and CuI 0.5 to 0.8 eV too wide.", "As the Fermi level rises through the gap, the defect's charge goes from +2 to 0, then −1, then −2. (+2/0) lies 0.93 eV above the valence-band top and 2.36 eV below the conduction-band bottom. It takes more than one electron at once, but there the charge +1 lies 0.08 eV higher, so near that a negative U isn't shown. (0/−1) lies 2.70 eV above the valence-band top and 0.60 eV below the conduction-band bottom. (−1/−2) lies 2.81 eV above the valence-band top and 0.49 eV below the conduction-band bottom.", "Counting from the valence-band top, the study from r²SCAN's energies, in HSE06's gap of 2.7 eV, has (+2/0) at 0.45 eV; (0/−2) at 2.18 eV. That puts (+2/0) 2.26 eV and (0/−2) 0.53 eV below HSE06's conduction-band bottom.", "At a charge of +2, its 4 nearest Cu (at first 2.51 Å away) move about 0.6 Å outwards. At a charge of 0, its 4 nearest Cu (at first 2.51 Å away) move by up to 0.6 Å inwards. At a charge of −1, with one unpaired electron and 46% of the atoms' spin on four Cu, one Cu atom nearby moves 1.0 Å towards the site, and then has 3 Cu at 2.44 Å, 1 Se at 2.79 Å and 2 La at 3.36 Å, while one other Cu atom moves 1.0 Å towards the site. At a charge of −2, one Cu atom nearby moves 1.3 Å towards the site, and then has 3 Cu at 2.34 to 2.42 Å, 1 Se at 2.72 Å and 2 La at 3.15 to 3.18 Å, while one other Cu atom moves 1.2 Å towards the site.", "Much of the conduction-band bottom lies on La, whose 4f levels r²SCAN misplaces, so the defect's levels are less sure than usual.", "The charge −1 is stable by only 0.05 eV, which is within this method's error, so it may not be stable at all."]}, "run_times": {"this_property": ["Our DFT code, r²SCAN DFPT permittivity and Born charges with their ground state (8 atoms, 100 k-points, further k-points of its own for the field's response): 57 s on 4 vCPUs (AMD EPYC).", "Our DFT code, RPA@r²SCAN dielectric matrix at one q-point with its ground state (8 atoms, 4 k-points, 1,302 empty bands, 150 eV screening cutoff): 12 s on 16 vCPUs (AMD EPYC).", "Our DFT code, DD-RSH-CAM single point (8 atoms, 64 k-points): 15 s on 16 vCPUs (AMD EPYC).", "Our DFT code, DD-RSH-CAM's screened stand-in single point with band energies (8 atoms, 64 k-points, bands at 2 k-points): 26 s on 16 vCPUs (AMD EPYC).", "Our DFT code, r²SCAN single point (8 atoms, 64 k-points): 8 s on 4 vCPUs (AMD EPYC).", "Our DFT code, HSE06 single point with band energies (8 atoms, 64 k-points, bands at 2 k-points): 39 s on 16 vCPUs (AMD EPYC).", "Our DFT code, r²SCAN single point with band energies (8 atoms, 128 k-points, bands at 4 k-points): 8 s on 4 vCPUs (AMD EPYC).", "Our DFT code, r²SCAN DFPT Γ-point phonons, permittivity and Born charges with their ground state (8 atoms, 100 k-points, further k-points of its own for the field's response): 32 s on 16 vCPUs (AMD EPYC).", "pydefect, finite-size charge corrections, 17 runs: 2 to 3 s each on 4 vCPUs, summing to 38 s.", "Its runs, timed or not, include those on the perfect crystal, and the semilocal search for the defect's structures."]}}